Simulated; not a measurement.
{"series": "Ions by the loss of CO from Ru(CO)4L (L neutral), in the gas", "what_changes": "the ligand L", "about": "These values are gathered from the members' own records, and the series may have further members that aren't given here. A pair of members is compared in the methods that have both. The methods disagree on it if two put it in opposite orders, each by more than any stated margin, and it's otherwise too close to tell if one is within that margin. Signs are counted likewise. A percentage is null where the mean size is within the margin. Agreement between methods doesn't show that they're right.", "quantities": [{"quantity": "the threshold at 0 K of dissociative ionisation, in eV", "methods_and_checks": ["A threshold is the least energy that an electron has to bring for the parts at rest, with no barrier or resonance calculated, and a negative one means that the step gives out energy. Single points in PySCF, in a triple-zeta basis with diffuse functions (quadruple zeta for CCSD(T)), on ωB97X-D3(BJ) structures, with a shared spin–orbit shift and, unless the value is vertical, zero-point energy. A member may never have been made. Each ion has the lowest form that any start reached. Other isomers weren't searched for, and may lie lower. The check that follows covers only the members that are marked as within it. On 16 measured thresholds of dissociative ionisation (of halomethanes, three hydrides and three carbonyls), ωB97M-V is off by a mean of 0.25 eV (2.1%), which passes the limit of 3% that was set beforehand, as do its trends."], "members": [{"member": "e⁻ + Ru(C2H4)(CO)4 → Ru(C2H4)(CO)3⁺ + CO + 2 e⁻ (L = C2H4, ethylene)", "note": "ωB97M-V lies 0.40 eV outside the other functionals' range for this value, so the main value is unsure. In smaller compounds of transition metals where it did so, CCSD(T) usually lay towards the others.", "ωB97M-V": 8.38, "PBE0-D3(BJ)": 8.78, "r²SCAN-D4": 9.03, "B2GP-PLYP-D3(BJ)": 9.07}, {"member": "e⁻ + Ru(vtms)(CO)4 → Ru(vtms)(CO)3⁺ + CO + 2 e⁻ (L = vtms, vinyltrimethylsilane)", "note": "ωB97M-V lies 0.35 eV outside the other functionals' range for this value, so the main value is unsure. In smaller compounds of transition metals where it did so, CCSD(T) usually lay towards the others.", "ωB97M-V": 7.99, "PBE0-D3(BJ)": 8.34, "r²SCAN-D4": 8.59, "B2GP-PLYP-D3(BJ)": 8.65}, {"member": "e⁻ + Ru(C2Me2)(CO)4 → Ru(C2Me2)(CO)3⁺ + CO + 2 e⁻ (L = C2Me2, 2-butyne)", "note": "ωB97M-V lies 0.39 eV outside the other functionals' range for this value, so the main value is unsure. In smaller compounds of transition metals where it did so, CCSD(T) usually lay towards the others.", "ωB97M-V": 7.91, "PBE0-D3(BJ)": 8.3, "r²SCAN-D4": 8.53, "B2GP-PLYP-D3(BJ)": 8.58}, {"member": "e⁻ + Ru(CO)5 → Ru(CO)4⁺ + CO + 2 e⁻ (L = CO, carbonyl)", "note": "ωB97M-V lies 0.49 eV outside the other functionals' range for this value, so the main value is unsure. In smaller compounds of transition metals where it did so, CCSD(T) usually lay towards the others.", "ωB97M-V": 8.42, "PBE0-D3(BJ)": 8.92, "r²SCAN-D4": 9.21, "B2GP-PLYP-D3(BJ)": 9.21}, {"member": "e⁻ + Ru(CO)4(N2) → Ru(CO)3(N2)⁺ + CO + 2 e⁻ (L = N2, dinitrogen)", "note": "ωB97M-V lies 0.50 eV outside the other functionals' range for this value, so the main value is unsure. In smaller compounds of transition metals where it did so, CCSD(T) usually lay towards the others.", "ωB97M-V": 8.12, "PBE0-D3(BJ)": 8.62, "r²SCAN-D4": 8.94, "B2GP-PLYP-D3(BJ)": 8.89}, {"member": "e⁻ + Ru(CO)4(CNMe) → Ru(CO)3(CNMe)⁺ + CO + 2 e⁻ (L = CNMe, methyl isocyanide)", "note": "ωB97M-V lies 0.47 eV outside the other functionals' range for this value, so the main value is unsure. In smaller compounds of transition metals where it did so, CCSD(T) usually lay towards the others.", "ωB97M-V": 7.64, "PBE0-D3(BJ)": 8.11, "r²SCAN-D4": 8.39, "B2GP-PLYP-D3(BJ)": 8.42}, {"member": "e⁻ + Ru(CO)4(PF3) → Ru(CO)3(PF3)⁺ + CO + 2 e⁻ (L = PF3, trifluorophosphine)", "note": "ωB97M-V lies 0.41 eV outside the other functionals' range for this value, so the main value is unsure. In smaller compounds of transition metals where it did so, CCSD(T) usually lay towards the others.", "ωB97M-V": 8.65, "PBE0-D3(BJ)": 9.05, "r²SCAN-D4": 9.3, "B2GP-PLYP-D3(BJ)": 9.38}, {"member": "e⁻ + Ru(CO)4(PH3) → Ru(CO)3(PH3)⁺ + CO + 2 e⁻ (L = PH3, phosphine)", "note": "ωB97M-V lies 0.43 eV outside the other functionals' range for this value, so the main value is unsure. In smaller compounds of transition metals where it did so, CCSD(T) usually lay towards the others.", "ωB97M-V": 7.97, "PBE0-D3(BJ)": 8.4, "r²SCAN-D4": 8.67, "B2GP-PLYP-D3(BJ)": 8.73}, {"member": "e⁻ + Ru(CO)4(PMe3) → Ru(CO)3(PMe3)⁺ + CO + 2 e⁻ (L = PMe3, trimethylphosphine)", "note": "ωB97M-V lies 0.41 eV outside the other functionals' range for this value, so the main value is unsure. In smaller compounds of transition metals where it did so, CCSD(T) usually lay towards the others.", "ωB97M-V": 7.69, "PBE0-D3(BJ)": 8.1, "r²SCAN-D4": 8.37, "B2GP-PLYP-D3(BJ)": 8.5}, {"member": "e⁻ + Ru(CO)4(NH3) → Ru(CO)3(NH3)⁺ + CO + 2 e⁻ (L = NH3, ammine)", "note": "ωB97M-V lies 0.44 eV outside the other functionals' range for this value, so the main value is unsure. In smaller compounds of transition metals where it did so, CCSD(T) usually lay towards the others.", "ωB97M-V": 7.58, "PBE0-D3(BJ)": 8.02, "r²SCAN-D4": 8.33, "B2GP-PLYP-D3(BJ)": 8.32}, {"member": "e⁻ + Ru(CO)4(NMe3) → Ru(CO)3(NMe3)⁺ + CO + 2 e⁻ (L = NMe3, trimethylamine)", "note": "ωB97M-V lies 0.41 eV outside the other functionals' range for this value, so the main value is unsure. In smaller compounds of transition metals where it did so, CCSD(T) usually lay towards the others.", "ωB97M-V": 7.47, "PBE0-D3(BJ)": 7.87, "r²SCAN-D4": 8.17, "B2GP-PLYP-D3(BJ)": 8.18}, {"member": "e⁻ + Ru(CO)4(py) → Ru(CO)3(py)⁺ + CO + 2 e⁻ (L = py, pyridine)", "note": "ωB97M-V lies 0.42 eV outside the other functionals' range for this value, so the main value is unsure. In smaller compounds of transition metals where it did so, CCSD(T) usually lay towards the others.", "ωB97M-V": 7.26, "PBE0-D3(BJ)": 7.68, "r²SCAN-D4": 7.98, "B2GP-PLYP-D3(BJ)": 7.99}, {"member": "e⁻ + Ru(CO)4(NCMe) → Ru(CO)3(NCMe)⁺ + CO + 2 e⁻ (L = NCMe, acetonitrile)", "note": "ωB97M-V lies 0.45 eV outside the other functionals' range for this value, so the main value is unsure. In smaller compounds of transition metals where it did so, CCSD(T) usually lay towards the others.", "ωB97M-V": 7.3, "PBE0-D3(BJ)": 7.76, "r²SCAN-D4": 8.05, "B2GP-PLYP-D3(BJ)": 8.07}, {"member": "e⁻ + Ru(CO)4(OH2) → Ru(CO)3(OH2)⁺ + CO + 2 e⁻ (L = OH2, aqua)", "note": "ωB97M-V lies 0.44 eV outside the other functionals' range for this value, so the main value is unsure. In smaller compounds of transition metals where it did so, CCSD(T) usually lay towards the others.", "ωB97M-V": 7.6, "PBE0-D3(BJ)": 8.04, "r²SCAN-D4": 8.35, "B2GP-PLYP-D3(BJ)": 8.3}, {"member": "e⁻ + Ru(CO)4(thf) → Ru(CO)3(thf)⁺ + CO + 2 e⁻ (L = thf, tetrahydrofuran)", "note": "ωB97M-V lies 0.41 eV outside the other functionals' range for this value, so the main value is unsure. In smaller compounds of transition metals where it did so, CCSD(T) usually lay towards the others.", "ωB97M-V": 7.37, "PBE0-D3(BJ)": 7.78, "r²SCAN-D4": 8.07, "B2GP-PLYP-D3(BJ)": 8.06}], "agreement": {"margin": 0.05, "all methods": {"on_each_member's_sign": {"agree": 15, "disagree": 0}, "on_each_pair's_order": {"agree": 95, "disagree": 0, "too_close_to_tell": 10}}, "PBE0-D3(BJ) against ωB97M-V": {"on_each_member's_sign": {"agree": 15, "disagree": 0}, "on_each_pair's_order": {"agree": 97, "disagree": 0, "too_close_to_tell": 8}, "mean_difference": 0.428, "mean_absolute_difference_as_percent_of_the_mean_size": 5.5, "mean_absolute_difference_in_changes_between_members_as_percent_of_their_mean_size": 9.5}, "r²SCAN-D4 against ωB97M-V": {"on_each_member's_sign": {"agree": 15, "disagree": 0}, "on_each_pair's_order": {"agree": 96, "disagree": 0, "too_close_to_tell": 9}, "mean_difference": 0.709, "mean_absolute_difference_as_percent_of_the_mean_size": 9.1, "mean_absolute_difference_in_changes_between_members_as_percent_of_their_mean_size": 14.4}, "B2GP-PLYP-D3(BJ) against ωB97M-V": {"on_each_member's_sign": {"agree": 15, "disagree": 0}, "on_each_pair's_order": {"agree": 98, "disagree": 0, "too_close_to_tell": 7}, "mean_difference": 0.733, "mean_absolute_difference_as_percent_of_the_mean_size": 9.4, "mean_absolute_difference_in_changes_between_members_as_percent_of_their_mean_size": 10.9}}}, {"quantity": "the threshold at 0 K of dissociative attachment, with the electron on what remains, in eV", "methods_and_checks": ["A threshold is the least energy that an electron has to bring for the parts at rest, with no barrier or resonance calculated, and a negative one means that the step gives out energy. Single points in PySCF, in a triple-zeta basis with diffuse functions (quadruple zeta for CCSD(T)), on ωB97X-D3(BJ) structures, with a shared spin–orbit shift and, unless the value is vertical, zero-point energy. A member may never have been made. Each ion has the lowest form that any start reached. Other isomers weren't searched for, and may lie lower. Thresholds of attachment aren't checked against measurements."], "members": [{"member": "e⁻ + Ru(C2H4)(CO)4 → Ru(C2H4)(CO)3⁻ + CO (L = C2H4, ethylene)", "ωB97M-V": -0.12, "PBE0-D3(BJ)": -0.17, "r²SCAN-D4": -0.25, "B2GP-PLYP-D3(BJ)": -0.25}, {"member": "e⁻ + Ru(vtms)(CO)4 → Ru(vtms)(CO)3⁻ (rearranged) + CO (L = vtms, vinyltrimethylsilane)", "note": "Ru(vtms)(CO)3⁻ has 1 stretched or broken Ru–H bond (3.21 Å). So this value isn't comparable with an intact ion's.", "ωB97M-V": -0.39, "PBE0-D3(BJ)": -0.44, "r²SCAN-D4": -0.5, "B2GP-PLYP-D3(BJ)": -0.51}, {"member": "e⁻ + Ru(C2Me2)(CO)4 → Ru(C2Me2)(CO)3⁻ + CO (L = C2Me2, 2-butyne)", "ωB97M-V": -0.27, "PBE0-D3(BJ)": -0.34, "r²SCAN-D4": -0.44, "B2GP-PLYP-D3(BJ)": -0.43}, {"member": "e⁻ + Ru(CO)5 → Ru(CO)4⁻ + CO (L = CO, carbonyl)", "ωB97M-V": -0.42, "PBE0-D3(BJ)": -0.49, "r²SCAN-D4": -0.63, "B2GP-PLYP-D3(BJ)": -0.54}, {"member": "e⁻ + Ru(CO)4(N2) → Ru(CO)3(N2)⁻ + CO (L = N2, dinitrogen)", "ωB97M-V": -0.23, "PBE0-D3(BJ)": -0.38, "r²SCAN-D4": -0.54, "B2GP-PLYP-D3(BJ)": -0.45}, {"member": "e⁻ + Ru(CO)4(CNMe) → Ru(CO)3(CNMe)⁻ + CO (L = CNMe, methyl isocyanide)", "ωB97M-V": 0.19, "PBE0-D3(BJ)": 0.12, "r²SCAN-D4": -0.06, "B2GP-PLYP-D3(BJ)": 0.07}, {"member": "e⁻ + Ru(CO)4(PF3) → Ru(CO)3(PF3)⁻ + CO (L = PF3, trifluorophosphine)", "ωB97M-V": -0.6, "PBE0-D3(BJ)": -0.59, "r²SCAN-D4": -0.69, "B2GP-PLYP-D3(BJ)": -0.67}, {"member": "e⁻ + Ru(CO)4(PH3) → Ru(CO)3(PH3)⁻ + CO (L = PH3, phosphine)", "ωB97M-V": -0.01, "PBE0-D3(BJ)": 0.02, "r²SCAN-D4": -0.1, "B2GP-PLYP-D3(BJ)": -0.07}, {"member": "e⁻ + Ru(CO)4(PMe3) → Ru(CO)3(PMe3)⁻ + CO (L = PMe3, trimethylphosphine)", "ωB97M-V": 0.32, "PBE0-D3(BJ)": 0.38, "r²SCAN-D4": 0.26, "B2GP-PLYP-D3(BJ)": 0.25}, {"member": "e⁻ + Ru(CO)4(NH3) → Ru(CO)3(NH3)⁻ + CO (L = NH3, ammine)", "ωB97M-V": 0.59, "PBE0-D3(BJ)": 0.61, "r²SCAN-D4": 0.54, "B2GP-PLYP-D3(BJ)": 0.41}, {"member": "e⁻ + Ru(CO)4(NMe3) → Ru(CO)3(NMe3)⁻ + CO (L = NMe3, trimethylamine)", "ωB97M-V": 0.56, "PBE0-D3(BJ)": 0.55, "r²SCAN-D4": 0.47, "B2GP-PLYP-D3(BJ)": 0.38}, {"member": "e⁻ + Ru(CO)4(py) → Ru(CO)3(py)⁻ + CO (L = py, pyridine)", "ωB97M-V": 0.25, "PBE0-D3(BJ)": 0.13, "r²SCAN-D4": 0.02, "B2GP-PLYP-D3(BJ)": 0.2}, {"member": "e⁻ + Ru(CO)4(NCMe) → Ru(CO)3(NCMe)⁻ (rearranged) + CO (L = NCMe, acetonitrile)", "note": "Ru(CO)3(NCMe)⁻ has 1 stretched or broken Ru–N bond (3.25 Å), 1 stretched or broken C–C bond (2.86 Å) and 2 new Ru–C contacts at a bonding distance (2.09, 2.16 Å). So this value isn't comparable with an intact ion's. That form came from a start with a ligand already split, which anions with most other ligands didn't have.", "ωB97M-V": -0.93, "PBE0-D3(BJ)": -0.64, "r²SCAN-D4": -0.7, "B2GP-PLYP-D3(BJ)": -0.67}, {"member": "e⁻ + Ru(CO)4(OH2) → Ru(CO)3(OH2)⁻ (as loosely held pieces) + CO (L = OH2, aqua)", "note": "Ru(CO)3(OH2)⁻ has 1 stretched or broken Ru–O bond (3.59 Å). Without the long bond, its pieces are C3O3Ru (Hirshfeld charge -0.91) and OH2 (Hirshfeld charge -0.09). So this value isn't comparable with an intact ion's.", "ωB97M-V": -0.03, "PBE0-D3(BJ)": -0.11, "r²SCAN-D4": -0.14, "B2GP-PLYP-D3(BJ)": -0.27}, {"member": "e⁻ + Ru(CO)4(thf) → Ru(CO)3(thf)⁻ + CO (L = thf, tetrahydrofuran)", "ωB97M-V": 0.4, "PBE0-D3(BJ)": 0.38, "r²SCAN-D4": 0.3, "B2GP-PLYP-D3(BJ)": 0.15}], "agreement": {"margin": 0.05, "all methods": {"on_each_member's_sign": {"agree": 11, "disagree": 1, "too_close_to_tell": 3}, "on_each_pair's_order": {"agree": 93, "disagree": 1, "too_close_to_tell": 11}}, "PBE0-D3(BJ) against ωB97M-V": {"on_each_member's_sign": {"agree": 13, "disagree": 0, "too_close_to_tell": 2}, "on_each_pair's_order": {"agree": 98, "disagree": 0, "too_close_to_tell": 7}, "mean_difference": -0.0187, "mean_absolute_difference_as_percent_of_the_mean_size": 20.7, "mean_absolute_difference_in_changes_between_members_as_percent_of_their_mean_size": 20.2}, "r²SCAN-D4 against ωB97M-V": {"on_each_member's_sign": {"agree": 11, "disagree": 1, "too_close_to_tell": 3}, "on_each_pair's_order": {"agree": 97, "disagree": 0, "too_close_to_tell": 8}, "mean_difference": -0.118, "mean_absolute_difference_as_percent_of_the_mean_size": 42.0, "mean_absolute_difference_in_changes_between_members_as_percent_of_their_mean_size": 24.5}, "B2GP-PLYP-D3(BJ) against ωB97M-V": {"on_each_member's_sign": {"agree": 13, "disagree": 0, "too_close_to_tell": 2}, "on_each_pair's_order": {"agree": 96, "disagree": 1, "too_close_to_tell": 8}, "mean_difference": -0.114, "mean_absolute_difference_as_percent_of_the_mean_size": 42.0, "mean_absolute_difference_in_changes_between_members_as_percent_of_their_mean_size": 23.5}}}]}